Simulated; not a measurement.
{"formula": "GdAg2CrO4", "space_group": "P-3m1", "property": "magnetic ordering temperature, exchange couplings and magnons", "method": {"name": "r²SCAN+U (U = 1 eV on Cr) fit to collinear orders' energies, with a classical Monte Carlo", "program": "The DFT code and UppASD 6.0.2", "known_error": "On oxides and fluorides with a U it was mostly too low, and came within a quarter of the measured ordering temperature for 7 of 9 in our first test but only 1 of 11 in a second, where it gave 0.1 to 2 times the measured one, and it was far too high for a ferromagnetic iodide."}, "notes": ["These values belong to the calculated collinear order, which may well not be the real one, and another order would have others.", "The couplings are from the energies of collinear orders, with the relaxed crystal held. 15 runs were made, in cells of up to 32 atoms. The k-meshes have 24 to 98 points.", "The model leaves out anisotropy, which can hold a collinear order against a small gain.", "The Curie–Weiss temperature is much rougher than an ordering temperature, and can have the wrong sign where couplings compete.", "A coupling's neighbours are the number of such pairs that an atom of its first site has, on average.", "With a U the couplings and magnons may still be too strong. Classical spins order too low, which can hide that in the temperature.", "The remaining notes are on the crystal's structure and ground state.", "In our tests on oxides, the gap in r²SCAN with a U missed measured ones by 0.5 eV on average, and was about as often too wide as too narrow.", "r²SCAN+U can choose the wrong magnetic order, or give one to a crystal that really has none."], "caution": "Some of these results are doubtful; see the notes after them.", "values": {"curie_temperature_K": null, "mean_field_temperature_K": null, "curie_weiss_temperature_K": -12, "model_keeps_the_order": false, "magnon_bandwidth_meV": null, "mean_spins_with_what_they_induce_μB": {"Gd": 7.0, "Cr": 3.0}, "chief_couplings": [{"pair": "Gd–Gd", "distance_Å": 3.29, "neighbours": 6, "J_meV": -1.47}, {"pair": "Gd–Gd", "distance_Å": 5.7, "neighbours": 6, "J_meV": -0.05}, {"pair": "Gd–Gd", "distance_Å": 6.58, "neighbours": 6, "J_meV": -0.02}, {"pair": "Cr–Cr", "distance_Å": 3.29, "neighbours": 6, "J_meV": 5.23}, {"pair": "Cr–Cr", "distance_Å": 5.7, "neighbours": 6, "J_meV": 0.05}, {"pair": "Cr–Cr", "distance_Å": 6.58, "neighbours": 6, "J_meV": -0.18}]}, "structure": {"cell": {"a": 3.292, "c": 12.442}, "sites": [["Ag", "2d", "1/3", "2/3", 0.2628], ["Gd", "1a", 0, 0, 0], ["Cr", "1b", 0, 0, 0.5], ["O", "2d", "1/3", "2/3", 0.0966], ["O", "2d", "1/3", "2/3", 0.4295]], "relaxed_in": "r²SCAN+U (U = 1 eV on Cr)", "starting_structure": "a calculated one from the Open Quantum Materials Database"}, "ground_state": {"method": "r²SCAN+U", "program": "dft", "energy_above_hull_meV_per_atom": 177, "magnetic_order": "ferromagnetic", "kind_of_order_is_decided_in_this_method": false}, "notes_on_the_results": {"notes": ["They are fitted to E = −Σ J e·e over pairs of unit vectors, so a positive J favours parallel spins. There are 7 couplings, out to 6.6 Å, which take in those of longer bonds. Of the couplings, 1 is too small to tell from none, and taken as none. The fit misses the energies by 0.02 meV per spin, where those energies span 14 meV per spin. One of the orders lies 3.0 meV per spin below the calculated order.", "All of one atom's couplings add up to: Gd −9.20, Cr +30.6 meV.", "Cooled in UppASD, the model ends in a spiral or canted state, 3.3 meV per spin below this order. That gain is 38.4% of the cooled state's energy. In that state the Gd–Gd pairs at 3.29 Å that are parallel in this order have a mean cosine of −0.50, and the Gd–Gd pairs at 6.58 Å that are parallel in this order have a mean cosine of −0.50.", "In a classical Monte Carlo (UppASD) the cooled state orders at 54 K, against 119 K in mean field. Since that state isn't the collinear order that was calculated, neither of its temperatures is given as a value. In one direction its order has next to no stiffness, since its layers or chains are hardly coupled or since couplings cancel, and a lone layer or chain of such spins never quite orders. So the Monte Carlo's figure is only an estimate: the temperature at which the order spreads across the finite sample that was simulated, or across one of its layers. Whether and where the real crystal orders would depend on its anisotropy and on quantum fluctuations, which are left out.", "With the same couplings, quantum spins that all had one S would have mean-field and Curie–Weiss temperatures (S + 1)/S times as large as these classical ones. But the model's moments differ in size, and if the real spins do too, no such factor holds.", "The remaining notes are on the crystal's structure and ground state.", "The magnetic order is undecided, since the lowest states are too close to rank with confidence.", "The gap depends on the order: in r²SCAN+U and on the same k-points, another state, with opposed spins and no net moment, has a gap that is 0.09 eV wider."]}, "run_times": {"this_property": ["r²SCAN+U single point, 5 runs (spin-polarised): from 5 s (8 atoms, 98 k-points) to 13 s (16 atoms, 40 k-points) on 4 vCPUs (AMD EPYC), summing to 49 s.", "r²SCAN+U single point, 10 runs (32 atoms, 24 k-points, spin-polarised): 8 to 17 s each on 16 vCPUs (AMD EPYC), summing to 1.9 min.", "UppASD, classical Heisenberg Monte Carlo temperature scan with the model's ground state (2 spins and 18 couplings per cell, supercells of some thousands of spins): 34 s on 16 vCPUs (AMD EPYC).", "Together these used 44 vCPU-minutes."]}}